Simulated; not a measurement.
{"property": "adsorption energy", "adsorbate": "HfF4", "adsorbate_name": "hafnium tetrafluoride", "adsorbate_formula": "F4Hf", "surface": "Mo(110), with half a layer of O in threefold hollows (2×1)", "series": ["Adsorption of compounds of Hf on Mo(110), with half a layer of O in threefold hollows (2×1), changing the ligands", "Adsorption of the compounds MF4 on Mo(110), with half a layer of O in threefold hollows (2×1), changing the central atom M", "Adsorption of HfF4 on metals with adsorbed O, changing the metal, with its usual cover of O", "Adsorption of HfF4 on the metals, nitrides and oxides that meet in selective deposition, changing the surface"], "definition": "The energy of the slab with one adsorbate, less those of the relaxed clean slab and the free adsorbate, so that a negative one means binding. It has no zero-point, thermal or spin–orbit term.", "method": "Plane-wave PAW DFT, with a dipole correction and Gaussian smearing of 0.2 eV, extrapolated to none. r²SCAN+rVV10 relaxed the slabs at a cutoff of 570 eV with a Γ-centred 3×3 mesh. rev-vdW-DF2 and vdW-DF2 each relaxed the lowest structure and its references again, with no search of its own (so a looser form may be lower in it) and with the slab scaled to its own lattice, at 510 eV (570 for vdW-DF2). The free adsorbate is in a box, at Γ with 0.01 eV of smearing. The DFT code's cutoffs are the middle of a smooth edge, and its single points have its search for lower electronic states. The slab's runs have no spin.", "slab": "The slab was cut from the bulk crystal, with 4 atomic layers. The lowest 2 are held at the bulk's places. Its cell has 64 Mo and 8 O, and one adsorbate on one side, which is 0.89 per nm².", "search": "The learned potential PET-MAD with D3 and another learned potential proposed poses from 208 starts and 48 further moves. DFT took a few steps in 10 trials, and went on to relax 4. The search was for the whole molecule, and didn't look for its reactions, whose products may lie much lower. Starts were put in contact, so a barrier may lie between the gas and a structure here.", "known_errors": "This sort of face wasn't checked against measurements. On others r²SCAN+rVV10 mostly bound small adsorbates too strongly, with mean errors of 23% for atoms, radicals and CO on bare metals, 31% for other molecules there and 41% on bare conducting compounds. Against the RPA on its own structures, on Cu, Ru, Mo and TiN, r²SCAN+rVV10 bound molecules more strongly by 0.42 eV on average (44%, in 38 cases), and atoms and radicals by 0.45 eV (12%, in 17). rev-vdW-DF2 did so by 21% and 13%. In 70 random cases, two searches that were at least as thorough as this one differed by over 0.05 eV in five (by up to 1.2 eV, or about 50%), and in a sixth only one of them found a minimum with the molecule whole. So a lower structure is missed in a few per cent or more. In 25 cases, 1.3 to 2 times the area moved the energy by 0.02 eV on average (1%), and 0.19 at most. On ten metallic faces two more held layers moved CO's and O's energies by 0.06 eV on average (2%), and by 0.13 at most.", "notes": ["The pattern of O is borrowed from W(110)."], "adsorption_energy_eV": {"r²SCAN+rVV10": -1.94, "rev-vdW-DF2": -1.47, "vdW-DF2": -1.44}, "agreement": "The 3 functionals agree on the sign. They span 0.50 eV, or 26% of r²SCAN+rVV10's value.", "log10_of_the_desorption_rate_per_s": {"about": "Only an estimate, which takes the binding energy for the barrier. Its prefactor of 1e16 per second is assumed, and could be off by two or three powers of ten. Each 0.1 eV of error in the energy is about another, and r²SCAN+rVV10 mostly binds too strongly, so the true rate is probably higher, and may lie outside the range. A reaction may come first.", "150 °C": {"r²SCAN+rVV10": -7, "range_over_the_functionals": [-7, -1]}, "300 °C": {"r²SCAN+rVV10": -1, "range_over_the_functionals": [-1, 3]}}, "in_r²SCAN+rVV10": {"geometry": {"about": "A bond here is a distance within 0.4 Å of the sum of two covalent radii, or 0.3 Å with H.", "binding": "Its Hf is bonded to 2 O of the surface; 2 of its F are each bonded to 1 Mo of the surface.", "bonds_to_the_surface": {"adsorbate Hf (which had bonds to 4 F) to surface O (which had bonds to 3 Mo)": {"ang": [2.24, 2.27], "bond_index_ICOBI": [0.34, 0.33]}, "adsorbate F (which had bonds to 1 Hf) to surface Mo (which had 1 O among its neighbours)": {"ang": [2.29], "bond_index_ICOBI": [0.18]}, "adsorbate F (which had bonds to 1 Hf) to surface Mo (which had 2 O among its neighbours)": {"ang": [2.49], "bond_index_ICOBI": [0.1]}}, "height_of_its_lowest_F_over_the_outermost_O_ang": 1.09, "its_most_changed_bonds_free_and_adsorbed_ang": {"Hf–F": [[1.886, 2.038], [1.886, 2.0], [1.886, 1.891], [1.886, 1.89]]}, "largest_move_in_the_slab_but_for_H_ang": {"Mo": 0.13}, "shortest_distance_to_its_periodic_images_ang": 7.23}, "parts_of_the_energy_eV": {"straining_the_slab": 0.27, "straining_the_adsorbate": 0.75, "joining_the_two_in_those_shapes": -2.96}, "rVV10's_term_within_the_whole_eV": -0.42, "bader_charges_e": {"net_on_the_adsorbate's_atoms": -0.08, "at_its_closest_bonds_before_and_after": {"adsorbate Hf (which had bonds to 4 F)": [2.78, 2.82], "surface O (which had bonds to 3 Mo)": [-1.09, -1.21], "surface Mo (which had 1 O among its neighbours)": [0.37, 0.47], "adsorbate F (which had bonds to 1 Hf)": [-0.69, -0.76]}}, "dipole_of_the_free_adsorbate_debye": 0.01, "work_function_clean_and_covered_eV": [5.17, 5.74], "d_band_centre_of_the_clean_site_from_the_fermi_level_eV": {"Mo": -0.37}, "vibrations": {"about": "Harmonic and unscaled. The slab is fixed but for atoms bonded to the adsorbate (unless 6.5 or more times as heavy as their partner), so some modes are partly the slab's. The zero-point change is with all of it fixed. The adsorbed list has only modes with over 12% of their kinetic energy on the adsorbate, so it may lack the Hf–O stretching against the surface, in which mostly the slab's lighter atom moves. Modes against the surface are rough, and those under 100 cm⁻¹ aren't listed.", "free_per_cm": [682, 663, 661, 661, 173, 173, 164, 163, 163], "adsorbed_per_cm": [676, 647, 608, 539, 487, 478, 442, 424, 397, 271, 225, 205, 193, 189, 175, 171, 160, 155, 147], "change_of_zero_point_energy_on_adsorption_eV": 0.02}, "other_relaxed_structures": [{"binding": "Its Hf is bonded to 2 O of the surface; 1 of its F is bonded to 2 Mo of the surface.", "closest_bonds": ["adsorbate Hf (which had bonds to 4 F) to surface O (which had bonds to 3 Mo), 2.23 Å", "adsorbate Hf (which had bonds to 4 F) to surface O (which had bonds to 3 Mo), 2.26 Å"], "energy_from_the_same_zero_eV": -1.9}], "structure": {"about": "In Å, from the slab's nearest atom, with z along the outward normal.", "cell_ang": [[10.891, 0.0, 0.0], [-3.63, 10.268, 0.0], [0.0, 0.0, 29.0]], "adsorbate": ["Hf 0.34 -1.31 1.78", "F -1.52 -1.67 1.04", "F 0.55 -2.81 2.91", "F 0.00 0.09 3.00", "F 2.19 -0.84 1.17"], "nearest_atoms_of_the_slab": ["O 0.00 0.00 0.00", "O 0.77 -2.62 -0.02", "Mo -1.56 -0.95 -1.13", "Mo 1.40 -0.95 -1.19", "Mo 3.96 -0.90 -1.23", "Mo -0.62 -3.51 -1.27", "Mo -3.21 -3.59 -1.18", "O -4.63 -2.64 -0.06", "Mo -4.10 -1.02 -1.17", "O 5.37 -0.06 -0.06", "Mo 2.24 -3.56 -1.17", "Mo 3.05 1.71 -1.26", "Mo 0.45 1.59 -1.20"]}}, "as_the_other_functionals_relaxed_it": {"rev-vdW-DF2": {"lattice_longer_by_percent": 0.1, "binding": "Its Hf is bonded to 2 O of the surface; 1 of its F is bonded to 1 Mo of the surface.", "bond_from_its_Hf_to_O_ang": 2.27}, "vdW-DF2": {"lattice_longer_by_percent": 2.7, "binding": "Its Hf is bonded to 2 O of the surface; 1 of its F is bonded to 1 Mo of the surface.", "bond_from_its_Hf_to_O_ang": 2.31}}, "orbital_levels_from_the_vacuum_eV": {"about": "An empty level within 1.2 eV of the vacuum is left out.", "r²SCAN+rVV10": {"free_adsorbate": {"highest_filled": -10.6, "lowest_empty": -1.22}}}, "runs_below": "They are those on the slab with its adsorbate, and any that ran out of memory. The references' had like inputs, and are left out with their warnings. The first steps were stopped after six on purpose, which the DFT code can call a failure.", "run_times": ["relaxations with a learned potential, and not DFT (77 atoms): 22 s on one shared H100.", "search for poses with the learned potential PET-MAD-S 1.6.0 and D3 (77 atoms): 957 s on 16 vCPUs (AMD EPYC).", "r²SCAN+rVV10 first steps from several poses in the DFT code, 3 runs (77 atoms): 965 to 1,895 s each on 8 vCPUs (AMD EPYC).", "r²SCAN+rVV10 relaxation, 2 runs (77 atoms): 443 to 665 s each on 8 vCPUs (AMD EPYC).", "r²SCAN+rVV10 forces at displaced structures, for vibrations, in the DFT code (77 atoms): 8,163 s on 8 vCPUs (AMD EPYC).", "r²SCAN+rVV10 single point, 2 runs (77 atoms): 313 to 495 s each on 16 vCPUs (AMD EPYC).", "run in the DFT code that needed more memory, 2 runs: 330 to 353 s each on 8 vCPUs (AMD EPYC).", "rev-vdW-DF2 relaxation (77 atoms): 522 s on 8 vCPUs (AMD EPYC).", "rev-vdW-DF2 single point (77 atoms): 79 s on 16 vCPUs (AMD EPYC).", "vdW-DF2 relaxation (77 atoms): 336 s on 16 vCPUs (AMD EPYC).", "vdW-DF2 single point (77 atoms): 88 s on 16 vCPUs (AMD EPYC)."]}